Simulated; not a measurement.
{"formula": "Sr2CdUO6", "space_group": "P2_1/c", "property": "Seebeck coefficient against doping and temperature", "of": {"carriers": "electrons"}, "method": {"name": "Boltzmann equation at a constant relaxation time, on r²SCAN's bands with spin–orbit coupling", "program": "The DFT code and BoltzTraP2 26.3.1", "known_error": "In our only tests with gaps over 1 eV in r²SCAN, on three oxides and TiCoSb, whose gaps reach 2.2 eV, it fell short of all 14 measured coefficients, typically by a third. Our checks add no k-points between the lines that a note describes, so a value can occasionally be off by several times what they show, above all where many bands cross near an edge, as in a supercell."}, "notes": ["Each mass is that of one parabolic band with as many electrons and the same conductivity or Seebeck coefficient.", "The values without an axis are for grains of all orientations side by side. In so low a symmetry the axes are the conductivity's principal ones, which are found anew at each doping and temperature.", "While one sign of carrier conducts, the coefficient depends on how the relaxation time changes with energy, and not on its length. The second set of values has scattering in proportion to the density of states, which in doped crystals missed measurements by more, nearly always falling short, and sometimes had the wrong sign.", "Doping only moves the Fermi level in the static crystal's bands, which is crude at 10²¹ per cm³. Phonon drag and polarons are left out, and whether the crystal can be so doped or so heated isn't calculated.", "The remaining notes are on the crystal's structure and ground state.", "Where empty 5f levels set the gap, that in r²SCAN can be far narrower than a hybrid functional's, and we haven't tested it against measurement.", "With spin–orbit coupling a gap in r²SCAN is usually too narrow, so it needn't be nearer the real one than the gap without."], "caution": "Some of these results are doubtful; see the notes after them.", "structure": {"cell": {"a": 5.902, "b": 6.06, "c": 10.219, "beta": 124.8}, "sites": [["Sr", "4e", 0.2344, 0.0493, 0.7476], ["Cd", "2a", 0, 0, 0], ["U", "2d", 0.5, 0, 0.5], ["O", "4e", 0.1677, 0.19, 0.4526], ["O", "4e", 0.2547, 0.7191, 0.4424], ["O", "4e", 0.3637, 0.0391, 0.2633]], "relaxed_in": "r²SCAN", "starting_structure": "a calculated one from the Materials Project"}, "values": {"net_doping_per_cm3": [1e+18, 1e+19, 1e+20, 1e+21], "seebeck_coefficient_microvolt_per_K": {"300 K": [-805, -607, -408, -204], "600 K": [-813, -614, -415, -211], "900 K": [-564, -614, -418, -213]}, "seebeck_coefficient_with_scattering_by_density_of_states_microvolt_per_K": {"300 K": [-793, -595, -396, -193], "600 K": [-807, -609, -410, -206], "900 K": [516, -582, -414, -211]}, "seebeck_coefficient_by_axis_microvolt_per_K": {"best conducting": {"300 K": [-804, -605, -406, -202], "600 K": [-812, -613, -414, -210], "900 K": [-656, -614, -417, -212]}, "second": {"300 K": [-801, -602, -403, -199], "600 K": [-810, -611, -412, -208], "900 K": [-537, -612, -416, -211]}, "third": {"300 K": [-814, -616, -417, -213], "600 K": [-818, -620, -420, -216], "900 K": [-420, -616, -421, -217]}}, "conductivity_over_relaxation_time_1e18_per_ohm_m_s": {"300 K": [9.7e-05, 0.00096, 0.0096, 0.087], "600 K": [4.7e-05, 0.00047, 0.0046, 0.043], "900 K": [3.4e-05, 0.00031, 0.003, 0.028]}, "conductivity_over_relaxation_time_by_axis_1e18_per_ohm_m_s": {"best conducting": {"300 K": [0.00014, 0.0014, 0.014, 0.13], "600 K": [6.9e-05, 0.00069, 0.0068, 0.063], "900 K": [4.8e-05, 0.00045, 0.0045, 0.041]}, "second": {"300 K": [8.4e-05, 0.00084, 0.0083, 0.075], "600 K": [3.9e-05, 0.00039, 0.0039, 0.036], "900 K": [2.9e-05, 0.00026, 0.0025, 0.023]}, "third": {"300 K": [6.2e-05, 0.00062, 0.0061, 0.057], "600 K": [3.1e-05, 0.00031, 0.0031, 0.029], "900 K": [2.6e-05, 0.00021, 0.0021, 0.02]}}, "undoped_seebeck_coefficient_microvolt_per_K": {"900 K": 1131}, "undoped_seebeck_coefficient_with_scattering_by_density_of_states_microvolt_per_K": {"900 K": 1092}, "undoped_seebeck_coefficient_by_axis_microvolt_per_K": {"best conducting": {"900 K": 1125}, "second": {"900 K": 1133}, "third": {"900 K": 1135}}, "undoped_conductivity_over_relaxation_time_1e18_per_ohm_m_s": {"900 K": 0.0002}, "undoped_conductivity_over_relaxation_time_by_axis_1e18_per_ohm_m_s": {"best conducting": {"900 K": 0.00023}, "second": {"900 K": 0.00018}, "third": {"900 K": 0.00018}}, "undoped_carriers_of_each_sign_per_cm3": {"900 K": 1.9e+16}, "fermi_level_above_the_conduction_band_bottom_eV": {"300 K": [-0.22, -0.16, -0.1, -0.04], "600 K": [-0.47, -0.35, -0.23, -0.11], "900 K": [-0.71, -0.53, -0.35, -0.17]}, "conductivity_mass_in_electron_masses": {"300 K": [290, 290, 290, 320], "600 K": [610, 610, 610, 660], "900 K": [920, 920, 930, 1000]}, "seebeck_mass_in_electron_masses": {"300 K": [11, 11, 11, 9.9], "600 K": [5.9, 5.9, 5.9, 5.3], "900 K": [4.0, 4.0, 4.0, 3.6]}, "highest_power_factor_over_relaxation_time_1e10_W_per_m_K2_s": {"300 K": 0.36, "600 K": 0.19, "900 K": 0.13}, "doping_at_that_power_factor_per_cm3": {"300 K": 1e+21, "600 K": 1e+21, "900 K": 1e+21}, "seebeck_coefficient_at_that_power_factor_microvolt_per_K": {"300 K": -204, "600 K": -211, "900 K": -213}, "gap_of_these_bands_eV": 1.87}, "ground_state": {"method": "r²SCAN", "program": "dft", "energy_above_hull_meV_per_atom": 2, "magnetic_order": "none"}, "notes_on_the_results": {"notes": ["Those differ slightly, which adds to the error of any difference between the runs, and can by itself fail a check.", "The undoped crystal's own electrons and holes change the coefficient by 10 μV/K or more up to 10¹⁸ per cm³ at 900 K, and the second set's often at heavier doping and lower temperature too. Those values hang on the gap, and on giving electrons and holes the same relaxation time. r²SCAN usually makes a gap too narrow. HSE06 gives these bands a gap of 3.47 eV.", "The electrons are so heavy that they may hop rather than move in bands, which the calculation assumes.", "The bands have a gap of 1.87 eV, against a gap of 2.15 eV without spin–orbit coupling. r²SCAN puts empty f bands too low and filled ones too high, so these results would be unreliable if the narrow f bands of U lay near a band edge, which this calculation doesn't tell.", "Within 0.3 eV of their bottom, the conduction bands have minima at the zone-boundary point k = (0.5, 0.5, −0.5) (one valley) and at the zone-boundary point k = (0.5, 0.5, 0) (one valley, 0.02 eV higher). Here k is in the reciprocal axes of the conventional cell. Valleys with a barrier of under 15 meV between them count as one. Where two bands cross, the interpolation can make the crossing look like a valley.", "The electrons are so heavy that their band is probably the f band of U, so these values are unreliable.", "The sums count the calculated bands' states within 1.2 eV of the band edges, with BoltzTraP2's limit on the Fermi function's argument (fd._FD_XMAX) set to 60. For the second set, our script finds the mean squared velocity at each energy in bins of 0.005 meV, on up to eight randomly shifted k-meshes.", "BoltzTraP2 interpolated the bands from 1,081 k-points that symmetry leaves distinct, and misses further points near the edges by about 1 meV. The crystal's lattice planes lie up to 8.4 Å apart, so each k-point near a band edge was put on a line of 16 across the zone, at right angles to those planes. As a check, the sums were repeated with lines of half as many, and with a Fourier series that is smoother from one line to the next, each time with other random shifts. That changes the given tables of Seebeck coefficients and conductivities by 2% or less, with a coefficient's size taken as at least 86 μV/K and at most 500.", "The undoped values hang on the gap, and the coefficient above all on the assumption that electrons and holes have the same relaxation time. At 900 K they hold only for a perfect crystal, since a real one's defects can outnumber so few carriers. At 300 and 600 K so few carriers cross the gap that they aren't given.", "The highest power factor is sought among the dopings of 10¹⁷ to 10²¹ per cm³ that give the coefficient the carriers' own sign, and leave the Fermi level within 0.5 eV of the gap. At 300, 600 and 900 K it is still rising at one of those limits."]}, "run_times": {"this_property": ["r²SCAN+SOC single point with band energies, 3 runs (20 atoms, 36 k-points): from 22 s (bands at 5 k-points) to 56 s (bands at 153 k-points) on 16 vCPUs, summing to 2.1 min.", "r²SCAN+SOC single point with band energies, 5 runs (20 atoms, 36 k-points, bands at 184 k-points): 7.0 to 17 min each on 16 vCPUs (Intel Xeon), summing to 73 min.", "BoltzTraP2, band interpolation and Boltzmann transport, 3 runs (20 atoms, 16 bands): from 24 s to 30 s (both of those: 1,081 irreducible k-points) on 4 vCPUs, summing to 80 s.", "BoltzTraP2, band interpolation and search for valleys (20 atoms, 16 bands, 167 irreducible k-points): 3 s on 4 vCPUs (AMD EPYC).", "Together these used 20 vCPU-hours."]}}